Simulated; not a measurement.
{"formula": "BaLa2CoO5", "space_group": "Immm", "property": "lattice thermal conductivity", "of": {"temperature_K": 300}, "method": {"name": "harmonic phonons by finite displacements in r²SCAN+U", "program": "Our DFT code for the forces and phonopy 4.13 for the interpolation, with our own scripts for the force constants and sums", "known_error": "In our tests of r²SCAN, 11 of 136 crystals with a measured structure had an imaginary mode, and in 7 crystals whose lowest mode was at 20i to 73i cm⁻¹, VASP's lay within 9 cm⁻¹ of it."}, "notes": ["Its magnetic state has less symmetry than its space group, as has any distortion that comes with it, which can split modes, and where it makes two kinds of one named point, the softer is listed.", "The remaining notes are on the crystal's structure and ground state.", "In our tests on oxides, the gap in r²SCAN with a U missed measured ones by 0.5 eV on average, and was about as often too wide as too narrow.", "r²SCAN+U can choose the wrong magnetic order, or give one to a crystal that really has none."], "structure": {"cell": {"a": 3.866, "b": 6.063, "c": 11.983}, "sites": [["Ba", "2a", 0, 0, 0], ["La", "4j", 0.5, 0, 0.2974], ["Co", "2c", 0.5, 0.5, 0], ["O", "2d", 0.5, 0, 0.5], ["O", "8l", 0, 0.2436, 0.3568]], "relaxed_in": "r²SCAN+U (U = 2.3 eV on Co)", "starting_structure": "a calculated one from the Open Quantum Materials Database"}, "values": {"conductivity_W_per_m_K": null}, "ground_state": {"method": "r²SCAN+U", "program": "our DFT code", "energy_above_hull_meV_per_atom": 18, "magnetic_order": "antiferromagnetic"}, "notes_on_the_results": {"notes": ["No conductivity was calculated, since the Boltzmann equation needs every phonon to be real.", "There are imaginary modes at 3 of the 6 wavevectors that were calculated. The lowest calculated mode is 60i cm⁻¹ at Γ. It has 44% of its kinetic energy on O, 21% on Ba, 20% on Co and 15% on La, and moves the atoms mostly along b. O moves furthest. So the crystal would distort at 0 K, unless zero-point motion prevents it. Heat can make such a structure stable, which harmonic phonons can't show.", "The remaining notes are on the crystal's structure and ground state.", "The crystal lies 18 meV per atom above another structure of this formula, one from our own calculations in space group I4/mcm."]}, "run_times": {"this_property": ["Our DFT code, r²SCAN+U single point, 80 runs (spin-polarised): from 25 s (18 atoms, 96 k-points) to 3.7 min (36 atoms, 48 k-points) on 16 vCPUs (Intel Xeon), summing to 2.4 h.", "Our DFT code, PBEsol+U single point, 4 runs (18 atoms, spin-polarised): from 15 s (3×3×3 k-mesh, light settings) to 29 s (32 k-points) on 4 vCPUs (Intel Xeon), summing to 86 s.", "Our DFT code, PBEsol+U single point (18 atoms, 160 k-points, spin-polarised): 29 s on 16 vCPUs (Intel Xeon).", "Our DFT code, PBEsol+U search for the lowest filling of the orbitals, 2 runs (18 atoms, 8 k-points, spin-polarised, light settings): 10 to 74 s each on 4 vCPUs (Intel Xeon).", "Our DFT code, PBEsol+U relaxation (18 atoms, 32 k-points, spin-polarised, 6 steps): 13 s on 16 vCPUs (Intel Xeon).", "Our DFT code, PBEsol+U single point with band energies, 3 runs (18 atoms, 160 k-points, spin-polarised): from 26 s (bands at 10 k-points) to 63 s (bands at 68 k-points) on 16 vCPUs (Intel Xeon), summing to 2.0 min.", "Our DFT code, PBEsol+U DFPT permittivity and Born charges with their ground state (18 atoms, 63 k-points, further k-points of its own for the field's response, spin-polarised): 2.8 min on 16 vCPUs (Intel Xeon).", "phonopy, phonon spectrum and thermal properties from given force constants (9 atoms): 3 s on 4 vCPUs (AMD EPYC).", "phonopy, phonon density of states from given force constants (9 atoms): 3 s on 4 vCPUs (AMD EPYC).", "Together these used 40 vCPU-hours."]}}